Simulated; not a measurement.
{"material": "amorphous Be₀.₉Ti₀.₁O₀.₉₄N₀.₁ on GaN", "family": "amorphous insulators on GaN and silicon carbide", "design": {"channel": "GaN", "host": "Be", "guest": "Ti", "share": 0.1, "nitrogen": 0.1}, "what": "one periodic stack of amorphous Be₀.₉Ti₀.₁O₀.₉₄N₀.₁ and GaN(0001), with two interfaces", "formula": "Be63Ga120Ti7H18N128O74", "method": "Quenched from the melt with the learned potential PET-MAD, and partly relaxed in r²SCAN with the channel's inner planes held. The barriers use this stack's line-up, HSE06 edges for the channel, and dielectric-dependent PBE0 edges for the vibrating glass. The channel is two mirrored halves, whose backs are capped with hydrogen and face each other across a gap.", "check_against_measurements": {"summary": "Barriers for holes were compared with 18 photoemission values from three groups, mostly of simple oxides on GaN. A change of insulator within one group's values was 0.63 eV off, against 1.03 eV for predicting no change, but among the metal oxides alone it was hardly better than predicting no change. Barriers for electrons failed the same check (1.6 eV off, no better than no change), and oxynitrides, the interface's own dipole and the other properties are unchecked.", "properties": {"barrier for holes": {"bar": "missed, with an error in a change of 0.63 eV, where 0.5 was allowed and predicting no change gives 1.03", "least_change_taken_as_resolved": "0.65 eV"}}, "failed": {"barrier for electrons": "an error in a change of 1.63 eV, against a bar of 0.50 and 1.60 for predicting no change"}}, "known_limit": "Against 12 measured cases on GaN and SiC, ten of this method's conduction edges were within about 0.8 eV, as often high as low. MgO's was about 3 eV too low, and that of an oxide of Al and Ti 1.5 eV too high. So a change in the barrier for electrons between insulators was no better than predicting none.", "caveats": ["By our own rule, a cell is partly crystallised if its cations' strongest Bragg peak is over half a perfect crystal's. Glassy ones have 0.15 to 0.4 of it, and some lie between.", "The hybrid's gaps of these glasses can miss those of real films by about 2 eV either way. Silica's is 9.9 eV against a measured 8.9 (Afanas'ev and Stesmans, 2000), and MgO's barriers on GaN are 2.3 eV for holes and 0.1 for electrons, against a measured 1.2 and 2.8 (Supardan and colleagues, 2019)."], "quench_ps": 14.4, "partly_crystallised": false, "strongest_bragg_peak_of_the_cations": 0.197, "barriers_ev": {"electrons": 2.047, "holes": 0.914}, "r2scan_gap_at_one_k_point_ev": 2.245, "largest_force_left_ev_angstrom": 0.13, "structure_from_learned_potential": {"lattice_angstrom": [[9.567, 5.524, 0.0], [-9.567, 5.524, 0.0], [0.0, 0.0, 44.18]], "sites_fractional": [["Ga", 0.9963, 0.504, 0.636], ["Ga", 0.175, 0.8342, 0.6318], ["Ga", 0.0087, 0.0019, 0.6361], ["Ga", 0.1722, 0.3307, 0.6362], ["Ga", 0.3331, 0.6552, 0.6343], ["Ga", 0.3439, 0.1653, 0.6359], ["Ga", 0.5096, 0.4982, 0.633], ["Ga", 0.6592, 0.8294, 0.635], ["Ga", 0.5014, 0.9964, 0.6349], ["Ga", 0.6712, 0.3268, 0.6378], ["Ga", 0.8328, 0.6761, 0.6343], ["Ga", 0.8321, 0.1591, 0.6362], ["N", 0.1677, 0.6609, 0.6209], ["N", 0.3387, 0.0, 0.6192], ["N", 0.1743, 0.1661, 0.6213], ["N", 0.3372, 0.4918, 0.6196], ["N", 0.4932, 0.8281, 0.6197], ["N", 0.5076, 0.3311, 0.6209], ["N", 0.6676, 0.6693, 0.6185], ["N", 0.8365, 0.9947, 0.6217], ["N", 0.6687, 0.1614, 0.6202], ["N", 0.8303, 0.503, 0.6216], ["N", 0.0058, 0.8343, 0.621], ["N", 0.0013, 0.334, 0.624], ["Ga", 0.1669, 0.6652, 0.5761], ["Ga", 0.335, 0.001, 0.5756], ["Ga", 0.1681, 0.1667, 0.5768], ["Ga", 0.3338, 0.4986, 0.5759], ["Ga", 0.4991, 0.833, 0.576], ["Ga", 0.5013, 0.3327, 0.5766], ["Ga", 0.6667, 0.6672, 0.5753], ["Ga", 0.8337, 0.9991, 0.577], ["Ga", 0.6668, 0.1662, 0.5765], ["Ga", 0.8319, 0.4998, 0.5769], ["Ga", 0.0002, 0.8337, 0.5762], ["Ga", 0.0001, 0.3333, 0.5775], ["N", 0.0, 0.5, 0.5618], ["N", 0.1667, 0.8333, 0.5618], ["N", 0.0, 0.0, 0.5618], ["N", 0.1667, 0.3333, 0.5618], ["N", 0.3333, 0.6667, 0.5618], ["N", 0.3333, 0.1667, 0.5618], ["N", 0.5, 0.5, 0.5618], ["N", 0.6667, 0.8333, 0.5618], ["N", 0.5, 0.0, 0.5618], ["N", 0.6667, 0.3333, 0.5618], ["N", 0.8333, 0.6667, 0.5618], ["N", 0.8333, 0.1667, 0.5618], ["Ga", 0.0, 0.5, 0.5175], ["Ga", 0.1667, 0.8333, 0.5175], ["Ga", 0.0, 0.0, 0.5175], ["Ga", 0.1667, 0.3333, 0.5175], ["Ga", 0.3333, 0.6667, 0.5175], ["Ga", 0.3333, 0.1667, 0.5175], ["Ga", 0.5, 0.5, 0.5175], ["Ga", 0.6667, 0.8333, 0.5175], ["Ga", 0.5, 0.0, 0.5175], ["Ga", 0.6667, 0.3333, 0.5175], ["Ga", 0.8333, 0.6667, 0.5175], ["Ga", 0.8333, 0.1667, 0.5175], ["N", 0.1667, 0.6667, 0.503], ["N", 0.3333, 1.0, 0.503], ["N", 0.1667, 0.1667, 0.503], ["N", 0.3333, 0.5, 0.503], ["N", 0.5, 0.8333, 0.503], ["N", 0.5, 0.3333, 0.503], ["N", 0.6667, 0.6667, 0.503], ["N", 0.8333, 1.0, 0.503], ["N", 0.6667, 0.1667, 0.503], ["N", 0.8333, 0.5, 0.503], ["N", 0.0, 0.8333, 0.503], ["N", 1.0, 0.3333, 0.503], ["Ga", 0.1667, 0.6667, 0.4587], ["Ga", 0.3333, 1.0, 0.4587], ["Ga", 0.1667, 0.1667, 0.4587], ["Ga", 0.3333, 0.5, 0.4587], ["Ga", 0.5, 0.8333, 0.4587], ["Ga", 0.5, 0.3333, 0.4587], ["Ga", 0.6667, 0.6667, 0.4587], ["Ga", 0.8333, 1.0, 0.4587], ["Ga", 0.6667, 0.1667, 0.4587], ["Ga", 0.8333, 0.5, 0.4587], ["Ga", 0.0, 0.8333, 0.4587], ["Ga", 1.0, 0.3333, 0.4587], ["N", 0.0, 0.5, 0.4442], ["N", 0.1667, 0.8333, 0.4442], ["N", 0.0, 0.0, 0.4442], ["N", 0.1667, 0.3333, 0.4442], ["N", 0.3333, 0.6667, 0.4442], ["N", 0.3333, 0.1667, 0.4442], ["N", 0.5, 0.5, 0.4442], ["N", 0.6667, 0.8333, 0.4442], ["N", 0.5, 0.0, 0.4442], ["N", 0.6667, 0.3333, 0.4442], ["N", 0.8333, 0.6667, 0.4442], ["N", 0.8333, 0.1667, 0.4442], ["Ga", 0.0, 0.5, 0.3999], ["Ga", 0.1667, 0.8333, 0.3999], ["Ga", 0.0, 0.0, 0.3999], ["Ga", 0.1667, 0.3333, 0.3999], ["Ga", 0.3333, 0.6667, 0.3999], ["Ga", 0.3333, 0.1667, 0.3999], ["Ga", 0.5, 0.5, 0.3999], ["Ga", 0.6667, 0.8333, 0.3999], ["Ga", 0.5, 0.0, 0.3999], ["Ga", 0.6667, 0.3333, 0.3999], ["Ga", 0.8333, 0.6667, 0.3999], ["Ga", 0.8333, 0.1667, 0.3999], ["N", 0.1667, 0.6667, 0.3854], ["N", 0.3333, 1.0, 0.3854], ["N", 0.1667, 0.1667, 0.3854], ["N", 0.3333, 0.5, 0.3854], ["N", 0.5, 0.8333, 0.3854], ["N", 0.5, 0.3333, 0.3854], ["N", 0.6667, 0.6667, 0.3854], ["N", 0.8333, 1.0, 0.3854], ["N", 0.6667, 0.1667, 0.3854], ["N", 0.8333, 0.5, 0.3854], ["N", 0.0, 0.8333, 0.3854], ["N", 1.0, 0.3333, 0.3854], ["H", 0.3333, 1.0, 0.3624], ["H", 0.1667, 0.1667, 0.3624], ["H", 0.3333, 0.5, 0.3624], ["H", 0.5, 0.8333, 0.3624], ["H", 0.6667, 0.6667, 0.3624], ["H", 0.6667, 0.1667, 0.3624], ["H", 0.8333, 0.5, 0.3624], ["H", 0.0, 0.8333, 0.3624], ["H", 1.0, 0.3333, 0.3624], ["Ga", 0.9917, 0.4961, 0.9984], ["Ga", 0.1644, 0.8385, 0.9991], ["Ga", 0.9994, 0.0018, 0.0027], ["Ga", 0.1686, 0.3337, 0.0006], ["Ga", 0.3298, 0.6614, 0.0002], ["Ga", 0.3307, 0.1653, 0.0019], ["Ga", 0.5009, 0.4999, 0.0015], ["Ga", 0.6694, 0.8385, 0.9985], ["Ga", 0.492, 0.995, 0.9976], ["Ga", 0.6643, 0.3354, 0.0021], ["Ga", 0.8366, 0.6742, 0.0008], ["Ga", 0.8374, 0.1701, 0.999], ["N", 0.162, 0.6663, 0.0118], ["N", 0.3334, 0.9992, 0.015], ["N", 0.166, 0.1685, 0.016], ["N", 0.3333, 0.4997, 0.0153], ["N", 0.498, 0.8322, 0.0128], ["N", 0.4965, 0.3317, 0.0159], ["N", 0.6667, 0.6704, 0.0139], ["N", 0.8321, 0.0027, 0.0152], ["N", 0.6638, 0.1633, 0.0119], ["N", 0.833, 0.5045, 0.015], ["N", 0.0012, 0.8365, 0.0162], ["N", 0.0028, 0.3371, 0.0142], ["Ga", 0.1656, 0.6666, 0.0577], ["Ga", 0.3335, 0.9995, 0.0588], ["Ga", 0.1667, 0.1671, 0.0595], ["Ga", 0.3332, 0.4998, 0.0592], ["Ga", 0.5002, 0.8336, 0.0579], ["Ga", 0.4993, 0.3331, 0.0595], ["Ga", 0.6671, 0.6678, 0.0585], ["Ga", 0.8329, 0.0003, 0.0589], ["Ga", 0.6661, 0.1653, 0.0578], ["Ga", 0.8341, 0.5012, 0.0589], ["Ga", 0.0006, 0.8337, 0.0595], ["Ga", 0.0006, 0.334, 0.0585], ["N", 0.0, 0.5, 0.0733], ["N", 0.1667, 0.8333, 0.0733], ["N", 0.0, 0.0, 0.0733], ["N", 0.1667, 0.3333, 0.0733], ["N", 0.3333, 0.6667, 0.0733], ["N", 0.3333, 0.1667, 0.0733], ["N", 0.5, 0.5, 0.0733], ["N", 0.6667, 0.8333, 0.0733], ["N", 0.5, 0.0, 0.0733], ["N", 0.6667, 0.3333, 0.0733], ["N", 0.8333, 0.6667, 0.0733], ["N", 0.8333, 0.1667, 0.0733], ["Ga", 0.0, 0.5, 0.1176], ["Ga", 0.1667, 0.8333, 0.1176], ["Ga", 0.0, 0.0, 0.1176], ["Ga", 0.1667, 0.3333, 0.1176], ["Ga", 0.3333, 0.6667, 0.1176], ["Ga", 0.3333, 0.1667, 0.1176], ["Ga", 0.5, 0.5, 0.1176], ["Ga", 0.6667, 0.8333, 0.1176], ["Ga", 0.5, 0.0, 0.1176], ["Ga", 0.6667, 0.3333, 0.1176], ["Ga", 0.8333, 0.6667, 0.1176], ["Ga", 0.8333, 0.1667, 0.1176], ["N", 0.1667, 0.6667, 0.1321], ["N", 0.3333, 1.0, 0.1321], ["N", 0.1667, 0.1667, 0.1321], ["N", 0.3333, 0.5, 0.1321], ["N", 0.5, 0.8333, 0.1321], ["N", 0.5, 0.3333, 0.1321], ["N", 0.6667, 0.6667, 0.1321], ["N", 0.8333, 1.0, 0.1321], ["N", 0.6667, 0.1667, 0.1321], ["N", 0.8333, 0.5, 0.1321], ["N", 0.0, 0.8333, 0.1321], ["N", 1.0, 0.3333, 0.1321], ["Ga", 0.1667, 0.6667, 0.1764], ["Ga", 0.3333, 1.0, 0.1764], ["Ga", 0.1667, 0.1667, 0.1764], ["Ga", 0.3333, 0.5, 0.1764], ["Ga", 0.5, 0.8333, 0.1764], ["Ga", 0.5, 0.3333, 0.1764], ["Ga", 0.6667, 0.6667, 0.1764], ["Ga", 0.8333, 1.0, 0.1764], ["Ga", 0.6667, 0.1667, 0.1764], ["Ga", 0.8333, 0.5, 0.1764], ["Ga", 0.0, 0.8333, 0.1764], ["Ga", 1.0, 0.3333, 0.1764], ["N", 0.0, 0.5, 0.1908], ["N", 0.1667, 0.8333, 0.1908], ["N", 0.0, 0.0, 0.1908], ["N", 0.1667, 0.3333, 0.1908], ["N", 0.3333, 0.6667, 0.1908], ["N", 0.3333, 0.1667, 0.1908], ["N", 0.5, 0.5, 0.1908], ["N", 0.6667, 0.8333, 0.1908], ["N", 0.5, 0.0, 0.1908], ["N", 0.6667, 0.3333, 0.1908], ["N", 0.8333, 0.6667, 0.1908], ["N", 0.8333, 0.1667, 0.1908], ["Ga", 0.0, 0.5, 0.2351], ["Ga", 0.1667, 0.8333, 0.2351], ["Ga", 0.0, 0.0, 0.2351], ["Ga", 0.1667, 0.3333, 0.2351], ["Ga", 0.3333, 0.6667, 0.2351], ["Ga", 0.3333, 0.1667, 0.2351], ["Ga", 0.5, 0.5, 0.2351], ["Ga", 0.6667, 0.8333, 0.2351], ["Ga", 0.5, 0.0, 0.2351], ["Ga", 0.6667, 0.3333, 0.2351], ["Ga", 0.8333, 0.6667, 0.2351], ["Ga", 0.8333, 0.1667, 0.2351], ["N", 0.1667, 0.6667, 0.2496], ["N", 0.3333, 1.0, 0.2496], ["N", 0.1667, 0.1667, 0.2496], ["N", 0.3333, 0.5, 0.2496], ["N", 0.5, 0.8333, 0.2496], ["N", 0.5, 0.3333, 0.2496], ["N", 0.6667, 0.6667, 0.2496], ["N", 0.8333, 1.0, 0.2496], ["N", 0.6667, 0.1667, 0.2496], ["N", 0.8333, 0.5, 0.2496], ["N", 0.0, 0.8333, 0.2496], ["N", 1.0, 0.3333, 0.2496], ["H", 0.3333, 1.0, 0.2727], ["H", 0.1667, 0.1667, 0.2727], ["H", 0.3333, 0.5, 0.2727], ["H", 0.5, 0.8333, 0.2727], ["H", 0.6667, 0.6667, 0.2727], ["H", 0.6667, 0.1667, 0.2727], ["H", 0.8333, 0.5, 0.2727], ["H", 0.0, 0.8333, 0.2727], ["H", 1.0, 0.3333, 0.2727], ["O", 0.1133, 0.4339, 0.8081], ["O", 0.0195, 0.8811, 0.9096], ["Be", 0.1718, 0.1765, 0.7873], ["O", 0.7899, 0.5314, 0.9181], ["O", 0.5226, 0.1571, 0.8676], ["O", 0.1206, 0.8835, 0.7895], ["O", 0.4965, 0.7537, 0.9122], ["Be", 0.8762, 0.7743, 0.8951], ["Be", 0.171, 0.3247, 0.9222], ["O", 0.7454, 0.5669, 0.7218], ["O", 0.2492, 0.5857, 0.8695], ["O", 0.157, 0.1788, 0.8217], ["Be", 0.9709, 0.8862, 0.7855], ["O", 0.3682, 0.8567, 0.7757], ["O", 0.1556, 0.8757, 0.9584], ["Be", 0.65, 0.8032, 0.927], ["Be", 0.8829, 0.8875, 0.847], ["Be", 0.9685, 0.305, 0.802], ["O", 0.6322, 0.571, 0.8153], ["N", 0.1483, 0.8182, 0.8554], ["Be", 0.2555, 0.1585, 0.8937], ["N", 0.6046, 0.7996, 0.6764], ["O", 0.5012, 0.9894, 0.6789], ["O", 0.756, 0.9742, 0.7688], ["O", 0.0604, 0.3695, 0.9149], ["O", 0.3348, 0.4599, 0.9105], ["Be", 0.5275, 0.2639, 0.6937], ["Be", 0.4359, 0.1528, 0.7987], ["Be", 0.8257, 0.0019, 0.8791], ["Be", 0.4976, 0.544, 0.8342], ["O", 0.659, 0.3715, 0.9619], ["Be", 0.9528, 0.8881, 0.6994], ["O", 0.8643, 0.2826, 0.775], ["O", 0.3012, 0.048, 0.9052], ["N", 0.8343, 0.9139, 0.7183], ["N", 0.8407, 0.7362, 0.8612], ["Be", 0.0387, 0.1747, 0.8426], ["O", 0.8806, 0.1784, 0.9581], ["O", 0.5179, 0.3169, 0.7249], ["Be", 0.4187, 0.3886, 0.8937], ["Be", 0.0061, 0.0308, 0.9022], ["Be", 0.6068, 0.4216, 0.7958], ["Be", 0.6446, 0.4373, 0.7445], ["O", 0.3111, 0.594, 0.7699], ["O", 0.0416, 0.0375, 0.7662], ["Be", 0.707, 0.2626, 0.7792], ["Be", 0.1724, 0.8801, 0.8917], ["O", 0.4244, 0.8725, 0.8618], ["Be", 0.4939, 0.6362, 0.6811], ["O", 0.3888, 0.1499, 0.6759], ["O", 0.3414, 0.4622, 0.8243], ["Be", 0.862, 0.7003, 0.7376], ["O", 0.8964, 0.6008, 0.8251], ["O", 0.9295, 0.4398, 0.9581], ["O", 0.2144, 0.8479, 0.6736], ["Be", 0.8027, 0.4504, 0.9455], ["Be", 0.5251, 0.8686, 0.6937], ["O", 0.5358, 0.4596, 0.7674], ["Be", 0.6698, 0.142, 0.6901], ["Be", 0.8871, 0.5557, 0.7933], ["O", 0.378, 0.5014, 0.7225], ["Be", 0.7702, 0.645, 0.9337], ["Be", 0.3561, 0.4897, 0.947], ["Be", 0.8523, 0.069, 0.7038], ["O", 0.5492, 0.5285, 0.6751], ["O", 0.6763, 0.4411, 0.8614], ["O", 0.3275, 0.6288, 0.9581], ["Be", 0.9803, 0.7205, 0.8476], ["Be", 0.1995, 0.9014, 0.8216], ["O", 0.3241, 0.1536, 0.7755], ["O", 0.2061, 0.3277, 0.9589], ["N", 0.6839, 0.3018, 0.6801], ["O", 0.1472, 0.1682, 0.9145], ["O", 0.1917, 0.3167, 0.6786], ["Be", 0.8788, 0.2551, 0.739], ["O", 0.4915, 0.4875, 0.9595], ["Be", 0.1531, 0.17, 0.6936], ["Be", 0.7413, 0.8264, 0.7522], ["Ti", 0.7726, 0.9874, 0.8139], ["O", 0.9735, 0.5505, 0.6775], ["Be", 0.4621, 0.1809, 0.8967], ["Be", 0.2945, 0.0084, 0.9447], ["Be", 0.4022, 0.606, 0.8877], ["Be", 0.9586, 0.3275, 0.942], ["Be", 0.6811, 0.729, 0.8711], ["Ti", 0.3708, 0.7873, 0.9326], ["O", 0.2275, 0.1721, 0.7232], ["O", 0.3011, 0.9721, 0.7244], ["Be", 0.9241, 0.0432, 0.7464], ["O", 0.011, 0.0168, 0.9604], ["Ti", 0.0963, 0.7139, 0.6999], ["O", 0.8869, 0.3879, 0.7251], ["O", 0.5273, 0.2895, 0.8158], ["Ti", 0.3686, 0.3423, 0.7424], ["Ti", 0.2068, 0.0142, 0.7507], ["O", 0.7018, 0.885, 0.9577], ["Be", 0.7567, 0.5807, 0.8411], ["O", 0.5213, 0.6038, 0.8671], ["O", 0.0155, 0.5846, 0.7724], ["N", 0.7079, 0.8935, 0.8563], ["O", 0.5756, 0.9332, 0.8138], ["O", 0.5887, 0.709, 0.7607], ["N", 0.7433, 0.4255, 0.7752], ["O", 0.4885, 0.8195, 0.7274], ["O", 0.5655, 0.1149, 0.7804], ["Be", 0.46, 0.9657, 0.8009], ["Be", 0.013, 0.866, 0.9473], ["O", 0.8687, 0.7228, 0.9601], ["Be", 0.1703, 0.1566, 0.9507], ["O", 0.2362, 0.3253, 0.7712], ["O", 0.9048, 0.1694, 0.8231], ["Ti", 0.2147, 0.6849, 0.7664], ["Be", 0.6654, 0.4373, 0.8958], ["Be", 0.6962, 0.5899, 0.6912], ["O", 0.8871, 0.9108, 0.8126], ["Be", 0.4428, 0.6533, 0.7455], ["Be", 0.8541, 0.0274, 0.947], ["Be", 0.7411, 0.8208, 0.6913], ["O", 0.8574, 0.0134, 0.9123], ["O", 0.0456, 0.0225, 0.6782], ["O", 0.9477, 0.1736, 0.7281], ["Be", 0.5739, 0.2956, 0.8485], ["O", 0.2428, 0.7803, 0.9069], ["Ti", 0.5813, 0.9694, 0.754], ["O", 0.4239, 0.9519, 0.9555], ["Be", 0.5567, 0.8823, 0.8478], ["O", 0.7256, 0.7287, 0.9119], ["O", 0.0065, 0.7982, 0.7197], ["O", 0.8167, 0.7362, 0.6757], ["O", 0.1269, 0.3294, 0.8596], ["N", 0.5122, 0.3349, 0.9112], ["Be", 0.352, 0.998, 0.69], ["Be", 0.8906, 0.4393, 0.7581], ["O", 0.1934, 0.674, 0.7253], ["O", 0.7952, 0.1194, 0.677], ["O", 0.3371, 0.5998, 0.6746], ["Be", 0.4308, 0.013, 0.8531], ["Be", 0.262, 0.3037, 0.8416], ["Be", 0.2503, 0.4509, 0.7905], ["Be", 0.8367, 0.4138, 0.6953], ["Be", 0.1357, 0.4335, 0.8846], ["Be", 0.534, 0.3783, 0.9457], ["O", 0.3679, 0.0116, 0.8206], ["O", 0.6699, 0.1, 0.7263], ["O", 0.9763, 0.0369, 0.8658], ["O", 0.8336, 0.7563, 0.7668], ["Be", 0.6281, 0.6183, 0.78], ["O", 0.3073, 0.1471, 0.9602], ["Be", 0.204, 0.4678, 0.8384], ["Be", 0.2621, 0.7545, 0.8689], ["Be", 0.2808, 0.463, 0.6937], ["O", 0.3308, 0.2734, 0.8694]]}, "structure_after_r2scan": {"lattice_angstrom": [[9.567, 5.524, 0.0], [-9.567, 5.524, 0.0], [0.0, 0.0, 44.18]], "sites_fractional": [["Ga", 0.996, 0.5047, 0.6359], ["Ga", 0.1744, 0.8346, 0.6323], ["Ga", 0.0084, 0.0021, 0.6361], ["Ga", 0.1725, 0.3308, 0.6358], ["Ga", 0.333, 0.6554, 0.6344], ["Ga", 0.3428, 0.1653, 0.6358], ["Ga", 0.5093, 0.4991, 0.6333], ["Ga", 0.6595, 0.8306, 0.6354], ["Ga", 0.5004, 0.996, 0.6349], ["Ga", 0.6707, 0.3268, 0.638], ["Ga", 0.8328, 0.6775, 0.6347], ["Ga", 0.8331, 0.1603, 0.6358], ["N", 0.1678, 0.6619, 0.6211], ["N", 0.338, 1.0, 0.6193], ["N", 0.1739, 0.1661, 0.621], ["N", 0.3375, 0.4926, 0.6194], ["N", 0.493, 0.8282, 0.6197], ["N", 0.5069, 0.3317, 0.621], ["N", 0.6678, 0.6702, 0.6187], ["N", 0.8369, 0.9953, 0.6215], ["N", 0.6681, 0.1616, 0.6202], ["N", 0.83, 0.5038, 0.6217], ["N", 0.0057, 0.8345, 0.6209], ["N", 0.0021, 0.3354, 0.6235], ["Ga", 0.167, 0.6655, 0.5763], ["Ga", 0.3349, 0.0009, 0.5758], ["Ga", 0.1681, 0.1667, 0.5768], ["Ga", 0.3339, 0.4987, 0.5759], ["Ga", 0.4992, 0.8331, 0.5761], ["Ga", 0.5012, 0.3329, 0.5768], ["Ga", 0.6668, 0.6675, 0.5756], ["Ga", 0.8336, 0.9991, 0.577], ["Ga", 0.6666, 0.1662, 0.5766], ["Ga", 0.8317, 0.5001, 0.5771], ["Ga", 0.0001, 0.8336, 0.5763], ["Ga", 0.0002, 0.3335, 0.5775], ["N", 0.0, 0.5, 0.5618], ["N", 0.1667, 0.8333, 0.5618], ["N", 0.0, 0.0, 0.5618], ["N", 0.1667, 0.3333, 0.5618], ["N", 0.3333, 0.6667, 0.5618], ["N", 0.3333, 0.1667, 0.5618], ["N", 0.5, 0.5, 0.5618], ["N", 0.6667, 0.8333, 0.5618], ["N", 0.5, 0.0, 0.5618], ["N", 0.6667, 0.3333, 0.5618], ["N", 0.8333, 0.6667, 0.5618], ["N", 0.8333, 0.1667, 0.5618], ["Ga", 0.0, 0.5, 0.5175], ["Ga", 0.1667, 0.8333, 0.5175], ["Ga", 0.0, 0.0, 0.5175], ["Ga", 0.1667, 0.3333, 0.5175], ["Ga", 0.3333, 0.6667, 0.5175], ["Ga", 0.3333, 0.1667, 0.5175], ["Ga", 0.5, 0.5, 0.5175], ["Ga", 0.6667, 0.8333, 0.5175], ["Ga", 0.5, 0.0, 0.5175], ["Ga", 0.6667, 0.3333, 0.5175], ["Ga", 0.8333, 0.6667, 0.5175], ["Ga", 0.8333, 0.1667, 0.5175], ["N", 0.1667, 0.6667, 0.503], ["N", 0.3333, 1.0, 0.503], ["N", 0.1667, 0.1667, 0.503], ["N", 0.3333, 0.5, 0.503], ["N", 0.5, 0.8333, 0.503], ["N", 0.5, 0.3333, 0.503], ["N", 0.6667, 0.6667, 0.503], ["N", 0.8333, 1.0, 0.503], ["N", 0.6667, 0.1667, 0.503], ["N", 0.8333, 0.5, 0.503], ["N", 0.0, 0.8333, 0.503], ["N", 1.0, 0.3333, 0.503], ["Ga", 0.1667, 0.6667, 0.4587], ["Ga", 0.3333, 1.0, 0.4587], ["Ga", 0.1667, 0.1667, 0.4587], ["Ga", 0.3333, 0.5, 0.4587], ["Ga", 0.5, 0.8333, 0.4587], ["Ga", 0.5, 0.3333, 0.4587], ["Ga", 0.6667, 0.6667, 0.4587], ["Ga", 0.8333, 1.0, 0.4587], ["Ga", 0.6667, 0.1667, 0.4587], ["Ga", 0.8333, 0.5, 0.4587], ["Ga", 0.0, 0.8333, 0.4587], ["Ga", 1.0, 0.3333, 0.4587], ["N", 0.0, 0.5, 0.4442], ["N", 0.1667, 0.8333, 0.4442], ["N", 0.0, 0.0, 0.4442], ["N", 0.1667, 0.3333, 0.4442], ["N", 0.3333, 0.6667, 0.4442], ["N", 0.3333, 0.1667, 0.4442], ["N", 0.5, 0.5, 0.4442], ["N", 0.6667, 0.8333, 0.4442], ["N", 0.5, 0.0, 0.4442], ["N", 0.6667, 0.3333, 0.4442], ["N", 0.8333, 0.6667, 0.4442], ["N", 0.8333, 0.1667, 0.4442], ["Ga", 0.0, 0.5, 0.3999], ["Ga", 0.1667, 0.8333, 0.3999], ["Ga", 0.0, 0.0, 0.3999], ["Ga", 0.1667, 0.3333, 0.3999], ["Ga", 0.3333, 0.6667, 0.3999], ["Ga", 0.3333, 0.1667, 0.3999], ["Ga", 0.5, 0.5, 0.3999], ["Ga", 0.6667, 0.8333, 0.3999], ["Ga", 0.5, 0.0, 0.3999], ["Ga", 0.6667, 0.3333, 0.3999], ["Ga", 0.8333, 0.6667, 0.3999], ["Ga", 0.8333, 0.1667, 0.3999], ["N", 0.1667, 0.6667, 0.3854], ["N", 0.3333, 1.0, 0.3854], ["N", 0.1667, 0.1667, 0.3854], ["N", 0.3333, 0.5, 0.3854], ["N", 0.5, 0.8333, 0.3854], ["N", 0.5, 0.3333, 0.3854], ["N", 0.6667, 0.6667, 0.3854], ["N", 0.8333, 1.0, 0.3854], ["N", 0.6667, 0.1667, 0.3854], ["N", 0.8333, 0.5, 0.3854], ["N", 0.0, 0.8333, 0.3854], ["N", 1.0, 0.3333, 0.3854], ["H", 0.3333, 1.0, 0.3624], ["H", 0.1667, 0.1667, 0.3624], ["H", 0.3333, 0.5, 0.3624], ["H", 0.5, 0.8333, 0.3624], ["H", 0.6667, 0.6667, 0.3624], ["H", 0.6667, 0.1667, 0.3624], ["H", 0.8333, 0.5, 0.3624], ["H", 0.0, 0.8333, 0.3624], ["H", 1.0, 0.3333, 0.3624], ["Ga", 0.9901, 0.4966, 0.9983], ["Ga", 0.1633, 0.8398, 0.9988], ["Ga", 0.9984, 0.0028, 0.0024], ["Ga", 0.1674, 0.3344, 0.0008], ["Ga", 0.3284, 0.662, 0.0001], ["Ga", 0.3296, 0.1662, 0.0016], ["Ga", 0.4997, 0.5007, 0.0013], ["Ga", 0.668, 0.8392, 0.9984], ["Ga", 0.4905, 0.9952, 0.9972], ["Ga", 0.6628, 0.3362, 0.0017], ["Ga", 0.836, 0.6756, 0.0007], ["Ga", 0.8356, 0.1707, 0.9991], ["N", 0.1607, 0.6672, 0.0118], ["N", 0.3324, 0.0002, 0.0149], ["N", 0.165, 0.1691, 0.016], ["N", 0.3324, 0.5005, 0.0154], ["N", 0.4967, 0.8328, 0.0128], ["N", 0.4955, 0.3327, 0.0158], ["N", 0.6658, 0.6712, 0.0138], ["N", 0.8312, 0.0033, 0.0151], ["N", 0.6624, 0.1643, 0.0119], ["N", 0.8316, 0.505, 0.0149], ["N", 0.0006, 0.8378, 0.0162], ["N", 0.0014, 0.3377, 0.0142], ["Ga", 0.1652, 0.6667, 0.0575], ["Ga", 0.3335, 0.9997, 0.0587], ["Ga", 0.1666, 0.1671, 0.0594], ["Ga", 0.3331, 0.4999, 0.0591], ["Ga", 0.5, 0.8337, 0.0578], ["Ga", 0.4991, 0.3331, 0.0594], ["Ga", 0.6669, 0.6678, 0.0584], ["Ga", 0.8329, 0.0003, 0.0588], ["Ga", 0.6656, 0.1653, 0.0577], ["Ga", 0.8339, 0.5013, 0.0588], ["Ga", 0.0005, 0.8339, 0.0594], ["Ga", 0.0004, 0.3341, 0.0585], ["N", 0.0, 0.5, 0.0733], ["N", 0.1667, 0.8333, 0.0733], ["N", 0.0, 0.0, 0.0733], ["N", 0.1667, 0.3333, 0.0733], ["N", 0.3333, 0.6667, 0.0733], ["N", 0.3333, 0.1667, 0.0733], ["N", 0.5, 0.5, 0.0733], ["N", 0.6667, 0.8333, 0.0733], ["N", 0.5, 0.0, 0.0733], ["N", 0.6667, 0.3333, 0.0733], ["N", 0.8333, 0.6667, 0.0733], ["N", 0.8333, 0.1667, 0.0733], ["Ga", 0.0, 0.5, 0.1176], ["Ga", 0.1667, 0.8333, 0.1176], ["Ga", 0.0, 0.0, 0.1176], ["Ga", 0.1667, 0.3333, 0.1176], ["Ga", 0.3333, 0.6667, 0.1176], ["Ga", 0.3333, 0.1667, 0.1176], ["Ga", 0.5, 0.5, 0.1176], ["Ga", 0.6667, 0.8333, 0.1176], ["Ga", 0.5, 0.0, 0.1176], ["Ga", 0.6667, 0.3333, 0.1176], ["Ga", 0.8333, 0.6667, 0.1176], ["Ga", 0.8333, 0.1667, 0.1176], ["N", 0.1667, 0.6667, 0.1321], ["N", 0.3333, 1.0, 0.1321], ["N", 0.1667, 0.1667, 0.1321], ["N", 0.3333, 0.5, 0.1321], ["N", 0.5, 0.8333, 0.1321], ["N", 0.5, 0.3333, 0.1321], ["N", 0.6667, 0.6667, 0.1321], ["N", 0.8333, 1.0, 0.1321], ["N", 0.6667, 0.1667, 0.1321], ["N", 0.8333, 0.5, 0.1321], ["N", 0.0, 0.8333, 0.1321], ["N", 1.0, 0.3333, 0.1321], ["Ga", 0.1667, 0.6667, 0.1764], ["Ga", 0.3333, 1.0, 0.1764], ["Ga", 0.1667, 0.1667, 0.1764], ["Ga", 0.3333, 0.5, 0.1764], ["Ga", 0.5, 0.8333, 0.1764], ["Ga", 0.5, 0.3333, 0.1764], ["Ga", 0.6667, 0.6667, 0.1764], ["Ga", 0.8333, 1.0, 0.1764], ["Ga", 0.6667, 0.1667, 0.1764], ["Ga", 0.8333, 0.5, 0.1764], ["Ga", 0.0, 0.8333, 0.1764], ["Ga", 1.0, 0.3333, 0.1764], ["N", 0.0, 0.5, 0.1908], ["N", 0.1667, 0.8333, 0.1908], ["N", 0.0, 0.0, 0.1908], ["N", 0.1667, 0.3333, 0.1908], ["N", 0.3333, 0.6667, 0.1908], ["N", 0.3333, 0.1667, 0.1908], ["N", 0.5, 0.5, 0.1908], ["N", 0.6667, 0.8333, 0.1908], ["N", 0.5, 0.0, 0.1908], ["N", 0.6667, 0.3333, 0.1908], ["N", 0.8333, 0.6667, 0.1908], ["N", 0.8333, 0.1667, 0.1908], ["Ga", 0.0, 0.5, 0.2351], ["Ga", 0.1667, 0.8333, 0.2351], ["Ga", 0.0, 0.0, 0.2351], ["Ga", 0.1667, 0.3333, 0.2351], ["Ga", 0.3333, 0.6667, 0.2351], ["Ga", 0.3333, 0.1667, 0.2351], ["Ga", 0.5, 0.5, 0.2351], ["Ga", 0.6667, 0.8333, 0.2351], ["Ga", 0.5, 0.0, 0.2351], ["Ga", 0.6667, 0.3333, 0.2351], ["Ga", 0.8333, 0.6667, 0.2351], ["Ga", 0.8333, 0.1667, 0.2351], ["N", 0.1667, 0.6667, 0.2496], ["N", 0.3333, 1.0, 0.2496], ["N", 0.1667, 0.1667, 0.2496], ["N", 0.3333, 0.5, 0.2496], ["N", 0.5, 0.8333, 0.2496], ["N", 0.5, 0.3333, 0.2496], ["N", 0.6667, 0.6667, 0.2496], ["N", 0.8333, 1.0, 0.2496], ["N", 0.6667, 0.1667, 0.2496], ["N", 0.8333, 0.5, 0.2496], ["N", 0.0, 0.8333, 0.2496], ["N", 1.0, 0.3333, 0.2496], ["H", 0.3333, 1.0, 0.2727], ["H", 0.1667, 0.1667, 0.2727], ["H", 0.3333, 0.5, 0.2727], ["H", 0.5, 0.8333, 0.2727], ["H", 0.6667, 0.6667, 0.2727], ["H", 0.6667, 0.1667, 0.2727], ["H", 0.8333, 0.5, 0.2727], ["H", 0.0, 0.8333, 0.2727], ["H", 1.0, 0.3333, 0.2727], ["O", 0.1105, 0.4424, 0.8086], ["O", 0.0172, 0.8836, 0.9095], ["Be", 0.1655, 0.1803, 0.7872], ["O", 0.7876, 0.5335, 0.9182], ["O", 0.5215, 0.1586, 0.868], ["O", 0.1214, 0.888, 0.7897], ["O", 0.4915, 0.7523, 0.9124], ["Be", 0.8742, 0.7767, 0.8951], ["Be", 0.1682, 0.3269, 0.9223], ["O", 0.7424, 0.5722, 0.7227], ["O", 0.2447, 0.5865, 0.87], ["O", 0.153, 0.1811, 0.8217], ["Be", 0.9677, 0.891, 0.786], ["O", 0.3723, 0.8598, 0.7769], ["O", 0.1539, 0.8786, 0.9584], ["Be", 0.6439, 0.8008, 0.9272], ["Be", 0.8748, 0.8871, 0.8469], ["Be", 0.9669, 0.3108, 0.803], ["O", 0.623, 0.5698, 0.8159], ["N", 0.1435, 0.8188, 0.8558], ["Be", 0.2586, 0.1675, 0.8943], ["N", 0.6046, 0.8035, 0.6767], ["O", 0.4964, 0.9895, 0.6784], ["O", 0.7288, 0.9598, 0.7715], ["O", 0.0551, 0.3687, 0.9149], ["O", 0.3283, 0.4603, 0.9111], ["Be", 0.524, 0.2653, 0.6937], ["Be", 0.4016, 0.1592, 0.8044], ["Be", 0.8194, 0.0002, 0.8794], ["Be", 0.4903, 0.538, 0.8356], ["O", 0.6556, 0.3715, 0.9616], ["Be", 0.9512, 0.889, 0.6989], ["O", 0.871, 0.2923, 0.7749], ["O", 0.2995, 0.0517, 0.9054], ["N", 0.835, 0.9198, 0.719], ["N", 0.835, 0.7361, 0.8614], ["Be", 0.0316, 0.174, 0.8426], ["O", 0.8758, 0.1785, 0.9582], ["O", 0.5132, 0.3197, 0.7246], ["Be", 0.4221, 0.4004, 0.8922], ["Be", 0.0033, 0.0353, 0.9018], ["Be", 0.6038, 0.4174, 0.7956], ["Be", 0.6394, 0.4394, 0.7445], ["O", 0.3072, 0.5959, 0.7697], ["O", 0.0425, 0.0419, 0.7664], ["Be", 0.7076, 0.2631, 0.7778], ["Be", 0.1646, 0.8819, 0.8918], ["O", 0.4171, 0.8738, 0.8638], ["Be", 0.4941, 0.6395, 0.6814], ["O", 0.3848, 0.1509, 0.676], ["O", 0.3363, 0.4651, 0.8245], ["Be", 0.8629, 0.7049, 0.7384], ["O", 0.8928, 0.6053, 0.8246], ["O", 0.927, 0.441, 0.9581], ["O", 0.2108, 0.8488, 0.6741], ["Be", 0.8001, 0.4514, 0.9453], ["Be", 0.5234, 0.8713, 0.6943], ["O", 0.5239, 0.4508, 0.7685], ["Be", 0.6669, 0.1412, 0.6886], ["Be", 0.8831, 0.5618, 0.7928], ["O", 0.3731, 0.4984, 0.7226], ["Be", 0.7684, 0.647, 0.9338], ["Be", 0.3521, 0.4902, 0.9472], ["Be", 0.8218, 0.0733, 0.7077], ["O", 0.55, 0.5325, 0.6752], ["O", 0.6786, 0.4419, 0.8614], ["O", 0.3236, 0.6288, 0.9582], ["Be", 0.9753, 0.7223, 0.8478], ["Be", 0.1953, 0.9006, 0.8222], ["O", 0.3174, 0.1597, 0.7762], ["O", 0.2014, 0.328, 0.9591], ["N", 0.6813, 0.3029, 0.6804], ["O", 0.145, 0.1709, 0.9144], ["O", 0.1947, 0.3159, 0.6778], ["Be", 0.9072, 0.277, 0.7406], ["O", 0.4877, 0.4879, 0.9595], ["Be", 0.1544, 0.1683, 0.6926], ["Be", 0.7405, 0.8255, 0.7542], ["Ti", 0.7631, 0.99, 0.8146], ["O", 0.9719, 0.5499, 0.6773], ["Be", 0.4612, 0.184, 0.8969], ["Be", 0.2912, 0.0119, 0.9442], ["Be", 0.3954, 0.6044, 0.8887], ["Be", 0.9547, 0.3275, 0.9421], ["Be", 0.6758, 0.7245, 0.8721], ["Ti", 0.3655, 0.7876, 0.9327], ["O", 0.2212, 0.1693, 0.7233], ["O", 0.3038, 0.9774, 0.7252], ["Be", 0.9496, 0.0518, 0.7413], ["O", 0.0096, 0.0185, 0.9603], ["Ti", 0.0924, 0.7132, 0.7002], ["O", 0.8915, 0.3937, 0.7252], ["O", 0.5226, 0.2898, 0.8167], ["Ti", 0.3602, 0.3387, 0.7426], ["Ti", 0.2044, 0.012, 0.7516], ["O", 0.6975, 0.8852, 0.9576], ["Be", 0.7536, 0.5822, 0.841], ["O", 0.514, 0.5898, 0.8694], ["O", 0.0116, 0.5914, 0.7717], ["N", 0.6994, 0.8881, 0.8573], ["O", 0.576, 0.9592, 0.8188], ["O", 0.5839, 0.7021, 0.7602], ["N", 0.7392, 0.4259, 0.7749], ["O", 0.4762, 0.8085, 0.7269], ["O", 0.5751, 0.1122, 0.7768], ["Be", 0.4657, 0.9833, 0.8001], ["Be", 0.0112, 0.8691, 0.9473], ["O", 0.8674, 0.7253, 0.9601], ["Be", 0.1671, 0.1586, 0.9507], ["O", 0.2264, 0.3279, 0.771], ["O", 0.9008, 0.1725, 0.8231], ["Ti", 0.2134, 0.6892, 0.7671], ["Be", 0.6643, 0.4403, 0.8956], ["Be", 0.6963, 0.595, 0.6917], ["O", 0.8816, 0.9157, 0.8128], ["Be", 0.4391, 0.6553, 0.7445], ["Be", 0.8478, 0.0281, 0.9468], ["Be", 0.7422, 0.8291, 0.6919], ["O", 0.8549, 0.0164, 0.9125], ["O", 0.049, 0.0205, 0.6777], ["O", 0.9507, 0.1794, 0.7279], ["Be", 0.575, 0.2968, 0.849], ["O", 0.2343, 0.778, 0.9079], ["Ti", 0.5751, 0.9636, 0.7533], ["O", 0.4225, 0.9522, 0.9555], ["Be", 0.5533, 0.8904, 0.8505], ["O", 0.7222, 0.7294, 0.9122], ["O", 0.0068, 0.8015, 0.7198], ["O", 0.8177, 0.7404, 0.676], ["O", 0.1216, 0.3313, 0.8594], ["N", 0.5101, 0.3391, 0.9106], ["Be", 0.3485, 0.9992, 0.6903], ["Be", 0.8879, 0.4454, 0.7581], ["O", 0.1914, 0.6782, 0.7259], ["O", 0.7958, 0.1263, 0.676], ["O", 0.337, 0.5996, 0.6745], ["Be", 0.4283, 0.0141, 0.8535], ["Be", 0.2536, 0.3063, 0.8423], ["Be", 0.2447, 0.4543, 0.7906], ["Be", 0.8361, 0.4129, 0.6953], ["Be", 0.1287, 0.4332, 0.8846], ["Be", 0.5304, 0.3793, 0.9452], ["O", 0.363, 0.017, 0.821], ["O", 0.6737, 0.0774, 0.7224], ["O", 0.9699, 0.0379, 0.8657], ["O", 0.842, 0.7673, 0.7669], ["Be", 0.5963, 0.6025, 0.7817], ["O", 0.3053, 0.1498, 0.9601], ["Be", 0.2001, 0.4727, 0.8388], ["Be", 0.2559, 0.7549, 0.8699], ["Be", 0.281, 0.4619, 0.6933], ["O", 0.3285, 0.2787, 0.8691]]}, "definitions": "The barrier for holes is the channel's valence edge less the insulator's, and that for electrons is the insulator's conduction edge less the channel's. By our own rule, the glass's valence edge passes over one filled level for every 20 anions, which in oxides usually puts it 0.2 to 0.7 eV under the highest, and with nitrogen can put it further. Its conduction edge passes over up to as many empty levels that are spread over fewer than ten atoms.", "run_times": ["r²SCAN and HSE06 on the channel's crystal (4 atoms): 11 s on 16 vCPUs (Intel Xeon).", "melt, quench and vibrations of the glass with PET-MAD, 6 runs (145 atoms): 2,854 to 3,184 s each on 4 vCPUs (AMD EPYC).", "r²SCAN relaxation of the glass in the DFT code, 6 runs (145 atoms): 162 to 1,066 s each on 16 vCPUs (Intel Xeon).", "levels of the glass in the DFT code, once with HSE06 and twice with dielectric-dependent PBE0, 6 runs (145 atoms): 240 to 420 s each on 16 vCPUs (Intel Xeon).", "melt and quench of the insulator on the channel with PET-MAD, 10 runs (320 atoms): 1,504 to 1,924 s each on 16 vCPUs (AMD EPYC).", "r²SCAN relaxation of the stack in the DFT code, 10 runs (410 atoms): 298 to 1,055 s each on 16 vCPUs (Intel Xeon)."]}